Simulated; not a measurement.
{"formula": "Sm3Tl5", "space_group": "Cmcm", "property": "electric field gradients and quadrupole couplings", "method": {"name": "r²SCAN", "program": "our DFT code", "known_error": "In our tests on 74 crystals, 83 quadrupole couplings of various elements lay typically 10% from the measured ones, and within 25% four times in five, though small ones can be far off."}, "notes": ["The gradients are for atoms at rest. Vzz is the tensor's principal value of largest size. A site's number counts its element's sites in the structure's order.", "Spin–orbit coupling is left out, which can move the gradients at and beside Tl. In our tests it moved some heavy elements' by next to nothing, and Bi's in Bi₂Se₃ by over half.", "We haven't compared a gradient at Tl1, Tl2 and Tl3 with measurement, so the known error doesn't cover it.", "In our tests on five metals of lanthanides with 4f in the core, each relaxed in both codes, our DFT code's and VASP's gradients at atoms other than the lanthanide and Pt differed by up to a quarter, and small ones and their asymmetries by more.", "The remaining notes are on the crystal's structure and ground state.", "Sm is calculated as trivalent, with its 4f electrons held in the core, so their moment and levels are left out. Its PAW file is pslibrary's, regenerated with an added f projector that was set by agreement with VASP.", "The ground state's values with spin–orbit coupling are our DFT code's without it, plus the changes that VASP finds in r²SCAN, since our DFT code can't add it with our PAW files that hold 4f electrons in the core."], "caution": "Some of these results are doubtful; see the notes after them.", "structure": {"cell": {"a": 10.158, "b": 8.235, "c": 10.56}, "sites": [["Sm", "4c", 0, 0.1233, 0.25], ["Sm", "8e", 0.2965, 0, 0], ["Tl", "4c", 0, 0.5076, 0.25], ["Tl", "8f", 0, 0.1938, 0.5413], ["Tl", "8g", 0.2179, 0.7931, 0.25]], "relaxed_in": "r²SCAN", "starting_structure": "a calculated one from the Materials Project"}, "values": {"sites": {"Sm1": {"Vzz_1e21_V_per_m2": null}, "Sm2": {"Vzz_1e21_V_per_m2": null}, "Tl1": {"Vzz_1e21_V_per_m2": -24.6, "asymmetry": 0.2, "Vzz_axis": "along c"}, "Tl2": {"Vzz_1e21_V_per_m2": 16.1, "asymmetry": 0.0, "Vzz_axis": "towards a neighbouring Tl"}, "Tl3": {"Vzz_1e21_V_per_m2": 23.7, "asymmetry": 0.05, "Vzz_axis": "towards a neighbouring Tl"}}}, "ground_state": {"method": "r²SCAN", "program": "our DFT code", "energy_above_hull_meV_per_atom": 0, "magnetic_order_without_4f_moments": "none"}, "notes_on_the_results": {"notes": ["In 10²¹ V/m², Vzz comes out as −1.14 (asymmetry 0.75) at Sm1 and +3.52 (asymmetry 0.94) at Sm2. That isn't given as a value, since the 4f electrons are frozen as a round shell, which leaves out their own gradient.", "By Löwdin's projections, Tl1's p orbital along the axis of Vzz holds 0.74 electrons, and the two across it 0.60 each on average; Tl2's p orbital along the axis of Vzz holds 0.63 electrons, and the two across it 0.75 each on average; Tl3's p orbital along the axis of Vzz holds 0.59 electrons, and the two across it 0.76 each on average. These counts move charge from anions to cations, so they compare only between sites with like neighbours, and to about 0.03 electron. In our tests an imbalance of under 0.2 electron followed the gradient poorly.", "Where the asymmetry is near 1, Vzz's sign and axis say little."]}, "run_times": {"this_property": ["Our DFT code, r²SCAN single point with electric field gradients, 2 runs (16 atoms): 14 s (216 k-points) and 29 s (500 k-points) on 16 vCPUs (AMD EPYC).", "Our DFT code, r²SCAN single point (16 atoms, 216 k-points): 21 s on 16 vCPUs (AMD EPYC).", "Together these used 17 vCPU-minutes."]}}